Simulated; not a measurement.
{"material": "amorphous Zr₀.₉Ti₀.₁O₂ on Ge₇Sn", "family": "amorphous insulators on silicon, germanium and other cubic channels", "design": {"channel": "Ge7Sn", "host": "Zr", "guest": "Ti", "share": 0.1, "nitrogen": 0}, "what": "one periodic stack of amorphous Zr₀.₉Ti₀.₁O₂ and Ge₇Sn(001), with two interfaces", "formula": "Sn12Ti4Zr38Ge76O100", "method": "A stack is periodic, with two abrupt interfaces on Ge₇Sn(001), and has no native oxide, interlayer, hydrogen or fixed charge. The insulator has just enough extra anions to take the electrons of the faces' cut bonds. The channel is an unstrained, ordered cell of eight atoms, and not a random alloy. The insulator was melted and quenched between the faces by the learned potential PET-MAD, with every mass set to 25 u, under restraints that keep the channel whole, its back bonds free of anions, the anions apart and the film unpolarised. Then r²SCAN relaxed it for up to about eight steps at one k-point, with the channel's inner planes held, and lined up the two sides by the potentials at their atoms. The insulator's edges are medians over 6 cells of the glass alone, which PET-MAD quenched and r²SCAN relaxed. They are from PBE0 with 1/ε∞ of exact exchange, in one snapshot of PET-MAD's zero-point and 300 K vibrations. The channel's edges are HSE06's at r²SCAN's lattice, with the valence edge raised as spin–orbit coupling raises r²SCAN's. The code is our DFT code, but for the channel's lattice and spin–orbit shift and the glass's ε∞, which are VASP's.", "check_against_measurements": {"summary": "This method failed its check, against internal photoemission from one group on 12 channels and photoemission from seven groups on silicon. Between channels, a change in the insulator's conduction edge over the channel's valence edge was 0.68 eV off (root mean square), where 0.5 was allowed and predicting no change gives 0.70. A change of insulator was 0.69 eV off for electrons, against 0.64, and 0.87 for holes, against 0.92. Without silica, both were about twice as far off as predicting no change. Against internal photoemission, the conduction edges of insulators other than silica lay 0.5 eV too low on silicon, on average, and 0.5 eV too high on germanium. Barriers for holes were 0.7 eV too high on average, and Al₂O₃'s and HfO₂'s on silicon 0.9 to 2.3 eV too high. Nine of the alloy channels weren't compared, SiGe among them. The channel's gap, which the barrier for electrons subtracts, is unchecked, as are the density, the permittivity and the bonds.", "properties": {}}, "caveats": ["The potential feels no long-range field, and it sets where the ions near the interface end up, and so the interface's dipole. Melting eight pairs again in r²SCAN moved their mean barriers by up to 0.7 eV, and the standard errors leave that out.", "A stack has a gap if r²SCAN gives it over 0.3 eV at its one k-point. The others are averaged in, and the mean is unsound if they are the majority.", "By our own rule, a cell is partly crystallised if its cations' strongest Bragg peak is over half a perfect crystal's. Glassy ones have 0.15 to 0.4 of it, and some lie between.", "The hybrid's gaps of these glasses can miss those of real films by about 2 eV either way. Silica's is 9.9 eV against a measured 8.9 (Afanas'ev and Stesmans, 2000)."], "caution": "Some of these results are doubtful; see the notes after them.", "this_stack": {"electron_barrier_ev": 2.389, "hole_barrier_ev": 3.114, "r2scan_gap_at_one_k_point_ev": 0.456}, "mean_of_all_stacks": {"electron_barrier_ev": 2.5, "hole_barrier_ev": 3.007, "percent_with_a_gap": 90.0}, "partly_crystallised": false, "strongest_bragg_peak_of_the_cations": 0.305, "mean_atom_of_the_channel_faces": {"bonds_to_insulator_anions": 2.0, "bonds_to_insulator_cations": 0.0, "bonds_along_the_face": 0.0, "share_with_under_four_bonds": 0.0}, "largest_force_left_ev_angstrom": 0.098, "quench_ps": 14.1, "structure_from_learned_potential": {"lattice_angstrom": [[11.592, 0.0, 0.0], [0.0, 11.592, 0.0], [0.0, 0.0, 31.696]], "sites_fractional": [["Ge", 0.049, 0.0082, 0.4681], ["Ge", 0.2652, 0.3119, 0.4633], ["Ge", 0.0341, 0.5369, 0.4595], ["Ge", 0.2343, 0.7391, 0.4522], ["Ge", 0.5186, 0.0142, 0.459], ["Ge", 0.7168, 0.2228, 0.4588], ["Ge", 0.4748, 0.5017, 0.4588], ["Ge", 0.7301, 0.7937, 0.4798], ["Ge", 0.124, 0.3918, 0.4112], ["Sn", 0.3521, 0.1295, 0.4221], ["Ge", 0.1149, 0.8709, 0.4118], ["Sn", 0.3738, 0.628, 0.4034], ["Ge", 0.6131, 0.3747, 0.4166], ["Sn", 0.8899, 0.1206, 0.4195], ["Ge", 0.6293, 0.8807, 0.4139], ["Sn", 0.853, 0.6395, 0.4257], ["Ge", 0.0043, 0.2559, 0.3682], ["Ge", 0.2419, 0.9956, 0.3677], ["Ge", 0.9894, 0.747, 0.3687], ["Ge", 0.2441, 0.4948, 0.3614], ["Ge", 0.4945, 0.2483, 0.3688], ["Ge", 0.7562, 0.9999, 0.3677], ["Ge", 0.5119, 0.7623, 0.365], ["Ge", 0.7437, 0.4975, 0.3713], ["Ge", 0.125, 0.125, 0.3215], ["Ge", 0.375, 0.375, 0.3215], ["Ge", 0.125, 0.625, 0.3215], ["Ge", 0.375, 0.875, 0.3215], ["Ge", 0.625, 0.125, 0.3215], ["Ge", 0.875, 0.375, 0.3215], ["Ge", 0.625, 0.625, 0.3215], ["Ge", 0.875, 0.875, 0.3215], ["Ge", 0.0041, 0.9959, 0.2773], ["Ge", 0.2459, 0.2541, 0.2773], ["Ge", 0.0041, 0.4959, 0.2773], ["Ge", 0.2459, 0.7541, 0.2773], ["Ge", 0.5041, 0.9959, 0.2773], ["Ge", 0.7459, 0.2541, 0.2773], ["Ge", 0.5041, 0.4959, 0.2773], ["Ge", 0.7459, 0.7541, 0.2773], ["Ge", 0.125, 0.375, 0.2301], ["Sn", 0.375, 0.125, 0.2301], ["Ge", 0.125, 0.875, 0.2301], ["Sn", 0.375, 0.625, 0.2301], ["Ge", 0.625, 0.375, 0.2301], ["Sn", 0.875, 0.125, 0.2301], ["Ge", 0.625, 0.875, 0.2301], ["Sn", 0.875, 0.625, 0.2301], ["Ge", 0.0041, 0.2541, 0.1829], ["Ge", 0.2459, 0.9959, 0.1829], ["Ge", 0.0041, 0.7541, 0.1829], ["Ge", 0.2459, 0.4959, 0.1829], ["Ge", 0.5041, 0.2541, 0.1829], ["Ge", 0.7459, 0.9959, 0.1829], ["Ge", 0.5041, 0.7541, 0.1829], ["Ge", 0.7459, 0.4959, 0.1829], ["Ge", 0.125, 0.125, 0.1387], ["Ge", 0.375, 0.375, 0.1387], ["Ge", 0.125, 0.625, 0.1387], ["Ge", 0.375, 0.875, 0.1387], ["Ge", 0.625, 0.125, 0.1387], ["Ge", 0.875, 0.375, 0.1387], ["Ge", 0.625, 0.625, 0.1387], ["Ge", 0.875, 0.875, 0.1387], ["Ge", 0.0088, 0.9887, 0.0929], ["Ge", 0.2535, 0.2469, 0.0904], ["Ge", 0.0065, 0.4915, 0.0931], ["Ge", 0.2558, 0.7501, 0.0952], ["Ge", 0.5045, 0.9963, 0.0895], ["Ge", 0.7516, 0.2487, 0.092], ["Ge", 0.5108, 0.4858, 0.0933], ["Ge", 0.7506, 0.757, 0.0935], ["Ge", 0.1238, 0.3652, 0.0452], ["Sn", 0.381, 0.1234, 0.0353], ["Ge", 0.1438, 0.8726, 0.0475], ["Sn", 0.3836, 0.6183, 0.048], ["Ge", 0.6356, 0.3703, 0.0428], ["Sn", 0.8701, 0.1057, 0.0443], ["Ge", 0.6384, 0.8777, 0.0434], ["Sn", 0.8827, 0.6283, 0.0465], ["Ge", 0.0179, 0.2197, 0.9991], ["Ge", 0.228, 0.0039, 0.9881], ["Ge", 0.0463, 0.7285, 0.0029], ["Ge", 0.2328, 0.5065, 0.0016], ["Ge", 0.5402, 0.2355, 0.9882], ["Ge", 0.733, 0.0118, 0.9858], ["Ge", 0.5439, 0.7213, 0.0042], ["Ge", 0.7437, 0.5145, 0.9977], ["Zr", 0.094, 0.1725, 0.9055], ["O", 0.1374, 0.1804, 0.5888], ["O", 0.7123, 0.8791, 0.8507], ["O", 0.0614, 0.7484, 0.7987], ["O", 0.1558, 0.614, 0.6593], ["Zr", 0.894, 0.3853, 0.9044], ["O", 0.3168, 0.7996, 0.4928], ["O", 0.8826, 0.1214, 0.6598], ["O", 0.1694, 0.1077, 0.8416], ["O", 0.6344, 0.205, 0.5749], ["O", 0.5441, 0.3827, 0.7277], ["Zr", 0.7059, 0.1433, 0.7991], ["Zr", 0.9932, 0.5423, 0.6716], ["O", 0.9426, 0.6589, 0.7152], ["O", 0.6086, 0.4627, 0.6597], ["O", 0.184, 0.281, 0.5125], ["O", 0.0614, 0.9603, 0.7766], ["O", 0.6965, 0.2954, 0.8277], ["Zr", 0.671, 0.8113, 0.5932], ["O", 0.3237, 0.2707, 0.7149], ["Zr", 0.7666, 0.5827, 0.7486], ["O", 0.1041, 0.5527, 0.8368], ["O", 0.9393, 0.8309, 0.8658], ["O", 0.7568, 0.2697, 0.9059], ["O", 0.0334, 0.669, 0.9009], ["O", 0.7888, 0.2646, 0.5056], ["O", 0.8161, 0.9138, 0.4957], ["Zr", 0.4664, 0.6532, 0.7888], ["O", 0.1947, 0.0648, 0.4736], ["O", 0.0627, 0.4155, 0.9162], ["Ti", 0.254, 0.1287, 0.6297], ["O", 0.2722, 0.9937, 0.6657], ["O", 0.6288, 0.1184, 0.9715], ["O", 0.3651, 0.4149, 0.4833], ["Zr", 0.4526, 0.7537, 0.5273], ["O", 0.6516, 0.6433, 0.6139], ["O", 0.3893, 0.1522, 0.526], ["O", 0.52, 0.2962, 0.9364], ["O", 0.7413, 0.4123, 0.7606], ["O", 0.1303, 0.6094, 0.9797], ["O", 0.6393, 0.6183, 0.9806], ["Zr", 0.6289, 0.8665, 0.7214], ["O", 0.0293, 0.0078, 0.5248], ["O", 0.1304, 0.1612, 0.6691], ["O", 0.5141, 0.3576, 0.8583], ["Zr", 0.4251, 0.9118, 0.6455], ["Ti", 0.0898, 0.3806, 0.5484], ["O", 0.0368, 0.366, 0.6739], ["Zr", 0.6961, 0.1252, 0.6302], ["O", 0.8433, 0.8408, 0.5877], ["O", 0.818, 0.4622, 0.9544], ["O", 0.6628, 0.6805, 0.7116], ["Zr", 0.9538, 0.6513, 0.8434], ["O", 0.1526, 0.3245, 0.7867], ["Zr", 0.7535, 0.4977, 0.6213], ["O", 0.9664, 0.2415, 0.9475], ["O", 0.2856, 0.4612, 0.9513], ["Zr", 0.4524, 0.3372, 0.6747], ["O", 0.9606, 0.3324, 0.5768], ["O", 0.3605, 0.7274, 0.6542], ["Zr", 0.3127, 0.0277, 0.8761], ["O", 0.0254, 0.8305, 0.963], ["Zr", 0.039, 0.1497, 0.8084], ["O", 0.1789, 0.467, 0.5822], ["Zr", 0.8414, 0.9691, 0.8761], ["O", 0.6851, 0.99, 0.5759], ["O", 0.7087, 0.9961, 0.6792], ["Zr", 0.4108, 0.7504, 0.9069], ["O", 0.6189, 0.5682, 0.7899], ["O", 0.4538, 0.9245, 0.8897], ["O", 0.413, 0.0225, 0.8192], ["O", 0.8574, 0.1365, 0.583], ["O", 0.8188, 0.483, 0.6906], ["Ti", 0.6257, 0.246, 0.8819], ["O", 0.193, 0.4982, 0.7338], ["Zr", 0.4182, 0.4293, 0.9057], ["Zr", 0.0923, 0.8398, 0.9052], ["O", 0.5197, 0.0501, 0.6251], ["O", 0.0605, 0.1625, 0.7424], ["O", 0.7895, 0.3066, 0.6353], ["Zr", 0.8614, 0.9773, 0.5527], ["O", 0.6167, 0.12, 0.4811], ["O", 0.3916, 0.4967, 0.65], ["Zr", 0.201, 0.8528, 0.7924], ["O", 0.283, 0.4571, 0.8663], ["O", 0.7352, 0.4325, 0.5646], ["O", 0.4729, 0.7903, 0.9632], ["O", 0.5398, 0.809, 0.7733], ["Zr", 0.2272, 0.4784, 0.8019], ["O", 0.4699, 0.7437, 0.8444], ["Zr", 0.5695, 0.3914, 0.7935], ["O", 0.2725, 0.1692, 0.908], ["Zr", 0.2798, 0.5815, 0.6127], ["O", 0.4914, 0.8597, 0.5826], ["O", 0.6327, 0.0981, 0.8584], ["O", 0.3569, 0.2401, 0.6318], ["O", 0.313, 0.0262, 0.5852], ["Zr", 0.9848, 0.232, 0.6298], ["O", 0.2372, 0.9455, 0.9356], ["O", 0.9934, 0.2487, 0.86], ["Zr", 0.1584, 0.3092, 0.7221], ["O", 0.138, 0.64, 0.4769], ["Ti", 0.7751, 0.2832, 0.5615], ["O", 0.3615, 0.6599, 0.568], ["O", 0.5951, 0.2279, 0.6705], ["O", 0.4706, 0.5843, 0.9091], ["O", 0.4056, 0.4805, 0.7944], ["Zr", 0.4441, 0.0717, 0.7595], ["O", 0.6101, 0.0058, 0.7742], ["O", 0.2454, 0.7138, 0.9094], ["O", 0.989, 0.935, 0.7004], ["O", 0.8674, 0.0768, 0.8189], ["O", 0.9124, 0.5682, 0.6203], ["O", 0.7758, 0.1859, 0.7385], ["Zr", 0.1425, 0.0109, 0.7137], ["O", 0.1675, 0.8082, 0.7244], ["O", 0.1261, 0.1204, 0.9768], ["O", 0.2834, 0.6852, 0.7818], ["Zr", 0.962, 0.803, 0.7502], ["O", 0.5331, 0.2123, 0.778], ["O", 0.2151, 0.8866, 0.8545], ["O", 0.5766, 0.8136, 0.6578], ["Zr", 0.5537, 0.9047, 0.8338], ["Zr", 0.2593, 0.6622, 0.7126], ["O", 0.4972, 0.9412, 0.5082], ["O", 0.5069, 0.6142, 0.4941], ["O", 0.7835, 0.9706, 0.9363], ["Zr", 0.2276, 0.1114, 0.535], ["Zr", 0.1606, 0.5463, 0.904], ["O", 0.0183, 0.0166, 0.8989], ["Zr", 0.5304, 0.6317, 0.6676], ["O", 0.871, 0.5107, 0.862], ["O", 0.4783, 0.9626, 0.7073], ["Zr", 0.7115, 0.3393, 0.7033], ["O", 0.8511, 0.6833, 0.7891], ["O", 0.2753, 0.0002, 0.7561], ["O", 0.6516, 0.7671, 0.5294], ["Zr", 0.5069, 0.0572, 0.5601], ["Zr", 0.8484, 0.0385, 0.7128], ["O", 0.4344, 0.6384, 0.7227], ["O", 0.022, 0.462, 0.5079], ["O", 0.8012, 0.8854, 0.7436]]}, "structure_after_r2scan": {"lattice_angstrom": [[11.592, 0.0, 0.0], [0.0, 11.592, 0.0], [0.0, 0.0, 31.696]], "sites_fractional": [["Ge", 0.0405, 0.0109, 0.4675], ["Ge", 0.2574, 0.3125, 0.4624], ["Ge", 0.0302, 0.5407, 0.4582], ["Ge", 0.2295, 0.7406, 0.4509], ["Ge", 0.5103, 0.0193, 0.4588], ["Ge", 0.7125, 0.2242, 0.4586], ["Ge", 0.4687, 0.5012, 0.4583], ["Ge", 0.7201, 0.7975, 0.478], ["Ge", 0.1198, 0.3957, 0.4108], ["Sn", 0.3496, 0.135, 0.4211], ["Ge", 0.111, 0.8741, 0.4122], ["Sn", 0.3711, 0.6293, 0.4041], ["Ge", 0.6111, 0.3761, 0.4173], ["Sn", 0.8844, 0.1243, 0.4195], ["Ge", 0.619, 0.8848, 0.4139], ["Sn", 0.849, 0.6429, 0.4265], ["Ge", 0.0035, 0.2561, 0.3674], ["Ge", 0.2412, 0.9967, 0.3676], ["Ge", 0.989, 0.7482, 0.3685], ["Ge", 0.2443, 0.4954, 0.3612], ["Ge", 0.4943, 0.2495, 0.3685], ["Ge", 0.7545, 0.9977, 0.3678], ["Ge", 0.5097, 0.7606, 0.3643], ["Ge", 0.7425, 0.4983, 0.3711], ["Ge", 0.125, 0.125, 0.3215], ["Ge", 0.375, 0.375, 0.3215], ["Ge", 0.125, 0.625, 0.3215], ["Ge", 0.375, 0.875, 0.3215], ["Ge", 0.625, 0.125, 0.3215], ["Ge", 0.875, 0.375, 0.3215], ["Ge", 0.625, 0.625, 0.3215], ["Ge", 0.875, 0.875, 0.3215], ["Ge", 0.0041, 0.9959, 0.2773], ["Ge", 0.2459, 0.2541, 0.2773], ["Ge", 0.0041, 0.4959, 0.2773], ["Ge", 0.2459, 0.7541, 0.2773], ["Ge", 0.5041, 0.9959, 0.2773], ["Ge", 0.7459, 0.2541, 0.2773], ["Ge", 0.5041, 0.4959, 0.2773], ["Ge", 0.7459, 0.7541, 0.2773], ["Ge", 0.125, 0.375, 0.2301], ["Sn", 0.375, 0.125, 0.2301], ["Ge", 0.125, 0.875, 0.2301], ["Sn", 0.375, 0.625, 0.2301], ["Ge", 0.625, 0.375, 0.2301], ["Sn", 0.875, 0.125, 0.2301], ["Ge", 0.625, 0.875, 0.2301], ["Sn", 0.875, 0.625, 0.2301], ["Ge", 0.0041, 0.2541, 0.1829], ["Ge", 0.2459, 0.9959, 0.1829], ["Ge", 0.0041, 0.7541, 0.1829], ["Ge", 0.2459, 0.4959, 0.1829], ["Ge", 0.5041, 0.2541, 0.1829], ["Ge", 0.7459, 0.9959, 0.1829], ["Ge", 0.5041, 0.7541, 0.1829], ["Ge", 0.7459, 0.4959, 0.1829], ["Ge", 0.125, 0.125, 0.1387], ["Ge", 0.375, 0.375, 0.1387], ["Ge", 0.125, 0.625, 0.1387], ["Ge", 0.375, 0.875, 0.1387], ["Ge", 0.625, 0.125, 0.1387], ["Ge", 0.875, 0.375, 0.1387], ["Ge", 0.625, 0.625, 0.1387], ["Ge", 0.875, 0.875, 0.1387], ["Ge", 0.0066, 0.9904, 0.0934], ["Ge", 0.2517, 0.2477, 0.091], ["Ge", 0.0041, 0.4927, 0.0939], ["Ge", 0.2555, 0.7511, 0.0954], ["Ge", 0.5033, 0.9965, 0.0901], ["Ge", 0.7501, 0.2493, 0.0924], ["Ge", 0.5085, 0.4861, 0.0937], ["Ge", 0.7513, 0.7559, 0.0938], ["Ge", 0.122, 0.368, 0.0464], ["Sn", 0.3776, 0.1225, 0.0355], ["Ge", 0.1395, 0.8728, 0.0488], ["Sn", 0.3808, 0.6178, 0.0478], ["Ge", 0.6328, 0.3708, 0.0437], ["Sn", 0.8698, 0.1089, 0.0439], ["Ge", 0.6351, 0.8758, 0.0449], ["Sn", 0.8795, 0.6256, 0.046], ["Ge", 0.0171, 0.2249, 0.0007], ["Ge", 0.2213, 0.0041, 0.9902], ["Ge", 0.0415, 0.7317, 0.0051], ["Ge", 0.2272, 0.5089, 0.0032], ["Ge", 0.5379, 0.2345, 0.9908], ["Ge", 0.7293, 0.009, 0.989], ["Ge", 0.5393, 0.7227, 0.0056], ["Ge", 0.7364, 0.5146, 0.9987], ["Zr", 0.0884, 0.1672, 0.9074], ["O", 0.1297, 0.1764, 0.5895], ["O", 0.7039, 0.8838, 0.8515], ["O", 0.0531, 0.7519, 0.7993], ["O", 0.1469, 0.6136, 0.6608], ["Zr", 0.8864, 0.387, 0.9052], ["O", 0.3104, 0.8014, 0.4924], ["O", 0.8718, 0.1289, 0.6613], ["O", 0.1577, 0.1026, 0.8427], ["O", 0.625, 0.2041, 0.5748], ["O", 0.5344, 0.3763, 0.7289], ["Zr", 0.696, 0.141, 0.801], ["Zr", 0.9821, 0.5452, 0.6712], ["O", 0.9322, 0.6618, 0.7145], ["O", 0.5987, 0.4656, 0.6619], ["O", 0.1783, 0.2832, 0.5128], ["O", 0.049, 0.9628, 0.7763], ["O", 0.687, 0.2954, 0.828], ["Zr", 0.6634, 0.8103, 0.5918], ["O", 0.3086, 0.2835, 0.7144], ["Zr", 0.7557, 0.5835, 0.7489], ["O", 0.0999, 0.5535, 0.837], ["O", 0.9293, 0.8308, 0.8677], ["O", 0.7525, 0.2648, 0.9062], ["O", 0.0292, 0.6716, 0.9007], ["O", 0.7826, 0.2639, 0.5062], ["O", 0.8034, 0.9176, 0.4949], ["Zr", 0.4562, 0.6531, 0.7889], ["O", 0.1852, 0.0651, 0.4751], ["O", 0.0453, 0.4355, 0.9218], ["Ti", 0.246, 0.128, 0.63], ["O", 0.2627, 0.994, 0.6659], ["O", 0.6252, 0.1161, 0.9759], ["O", 0.3587, 0.4135, 0.4822], ["Zr", 0.4444, 0.754, 0.5267], ["O", 0.6408, 0.6439, 0.6144], ["O", 0.3832, 0.1538, 0.5265], ["O", 0.5145, 0.2915, 0.9383], ["O", 0.7316, 0.4122, 0.7612], ["O", 0.128, 0.6155, 0.9823], ["O", 0.6351, 0.6211, 0.9819], ["Zr", 0.6215, 0.8684, 0.7217], ["O", 0.0151, 0.0059, 0.5237], ["O", 0.1221, 0.164, 0.6698], ["O", 0.5048, 0.3563, 0.8596], ["Zr", 0.4168, 0.9122, 0.6453], ["Ti", 0.0824, 0.385, 0.5473], ["O", 0.0271, 0.3686, 0.6733], ["Zr", 0.6862, 0.1257, 0.631], ["O", 0.834, 0.8408, 0.5862], ["O", 0.8018, 0.461, 0.9537], ["O", 0.6521, 0.683, 0.7123], ["Zr", 0.9474, 0.6532, 0.8435], ["O", 0.1367, 0.3168, 0.7875], ["Zr", 0.7419, 0.4972, 0.6216], ["O", 0.9672, 0.2468, 0.9487], ["O", 0.2744, 0.4585, 0.9531], ["Zr", 0.4428, 0.3404, 0.6748], ["O", 0.956, 0.3329, 0.5764], ["O", 0.3506, 0.7297, 0.6554], ["Zr", 0.3064, 0.0224, 0.8773], ["O", 0.0171, 0.8305, 0.9644], ["Zr", 0.0313, 0.1545, 0.8093], ["O", 0.1687, 0.4711, 0.5823], ["Zr", 0.8334, 0.9688, 0.8786], ["O", 0.6764, 0.9899, 0.5765], ["O", 0.7004, 0.9993, 0.6806], ["Zr", 0.4082, 0.7418, 0.9082], ["O", 0.6078, 0.5662, 0.7891], ["O", 0.4449, 0.9181, 0.8904], ["O", 0.3997, 0.0111, 0.8194], ["O", 0.8486, 0.1381, 0.5838], ["O", 0.8097, 0.4834, 0.6912], ["Ti", 0.6189, 0.2469, 0.8829], ["O", 0.1797, 0.5013, 0.7377], ["Zr", 0.4058, 0.418, 0.9074], ["Zr", 0.0845, 0.8397, 0.9069], ["O", 0.5127, 0.0499, 0.6258], ["O", 0.0427, 0.1622, 0.7419], ["O", 0.7783, 0.3098, 0.6345], ["Zr", 0.8511, 0.9791, 0.5517], ["O", 0.6115, 0.1226, 0.4802], ["O", 0.3835, 0.4981, 0.6483], ["Zr", 0.1917, 0.8599, 0.7931], ["O", 0.2683, 0.4422, 0.8685], ["O", 0.7246, 0.4328, 0.5649], ["O", 0.4715, 0.7902, 0.9633], ["O", 0.5331, 0.8071, 0.774], ["Zr", 0.216, 0.4666, 0.8041], ["O", 0.4692, 0.7359, 0.8461], ["Zr", 0.5589, 0.3896, 0.7941], ["O", 0.2674, 0.1679, 0.9077], ["Zr", 0.2703, 0.5856, 0.613], ["O", 0.4841, 0.8599, 0.5824], ["O", 0.619, 0.1006, 0.8597], ["O", 0.3498, 0.2383, 0.6331], ["O", 0.3086, 0.0268, 0.586], ["Zr", 0.977, 0.2329, 0.6291], ["O", 0.2281, 0.9483, 0.9375], ["O", 0.9919, 0.253, 0.8632], ["Zr", 0.1426, 0.3086, 0.7214], ["O", 0.1345, 0.6412, 0.4763], ["Ti", 0.7641, 0.2829, 0.5618], ["O", 0.3527, 0.6644, 0.5686], ["O", 0.5862, 0.23, 0.6702], ["O", 0.4578, 0.5737, 0.9115], ["O", 0.3936, 0.4819, 0.7966], ["Zr", 0.4344, 0.069, 0.7605], ["O", 0.6002, 0.0044, 0.7756], ["O", 0.2414, 0.7134, 0.9117], ["O", 0.9784, 0.936, 0.6995], ["O", 0.8582, 0.0829, 0.8224], ["O", 0.8999, 0.5693, 0.6201], ["O", 0.7625, 0.186, 0.7405], ["Zr", 0.1311, 0.0119, 0.7133], ["O", 0.1544, 0.8117, 0.725], ["O", 0.1234, 0.123, 0.9789], ["O", 0.2804, 0.7029, 0.7811], ["Zr", 0.9545, 0.8041, 0.7501], ["O", 0.5177, 0.21, 0.7805], ["O", 0.2046, 0.8852, 0.8561], ["O", 0.5678, 0.8154, 0.6583], ["Zr", 0.5445, 0.8992, 0.8343], ["Zr", 0.2478, 0.6642, 0.7143], ["O", 0.4924, 0.944, 0.5078], ["O", 0.4987, 0.612, 0.495], ["O", 0.7764, 0.9674, 0.9389], ["Zr", 0.2221, 0.1138, 0.535], ["Zr", 0.1553, 0.5483, 0.9052], ["O", 0.009, 0.015, 0.9016], ["Zr", 0.5198, 0.6347, 0.6679], ["O", 0.8662, 0.5109, 0.8618], ["O", 0.4682, 0.9617, 0.7083], ["Zr", 0.7022, 0.3394, 0.7042], ["O", 0.844, 0.6819, 0.7893], ["O", 0.263, 0.007, 0.7559], ["O", 0.6446, 0.767, 0.5282], ["Zr", 0.4989, 0.0571, 0.5605], ["Zr", 0.8414, 0.0421, 0.7137], ["O", 0.4226, 0.6308, 0.7228], ["O", 0.0148, 0.4642, 0.5066], ["O", 0.7932, 0.8884, 0.7443]]}, "definitions": "The barrier for holes is the channel's valence edge less the insulator's, and that for electrons is the insulator's conduction edge less the channel's. By our own rule, the glass's valence edge passes over one filled level for every 20 anions, which in oxides usually puts it 0.2 to 0.7 eV under the highest, and with nitrogen can put it further. Its conduction edge passes over up to as many empty levels that are spread over fewer than ten atoms.", "notes_on_the_results": {"caveats": ["The channel has next to no gap in this calculation, and any that the real one has would lower the barrier for electrons."]}, "run_times": ["r²SCAN and HSE06 on the channel's crystal in our DFT code (8 atoms): 55 s on 16 vCPUs (Intel Xeon).", "melt, quench and vibrations of the glass with PET-MAD, 6 runs (99 atoms): 1,673 to 2,534 s each on 4 vCPUs (AMD EPYC, Intel Xeon).", "r²SCAN relaxation of the glass in our DFT code, 6 runs (99 atoms): 88 to 442 s each on 16 vCPUs (AMD EPYC, Intel Xeon).", "levels of the glass in our DFT code, once with HSE06 and twice with dielectric-dependent PBE0, 6 runs (99 atoms): 208 to 513 s each on 16 vCPUs (AMD EPYC, Intel Xeon).", "melt and quench of the insulator on the channel with PET-MAD, 10 runs (230 atoms): 555 to 1,229 s each on 16 vCPUs (AMD EPYC, Intel Xeon).", "r²SCAN relaxation of the stack in our DFT code, 10 runs (230 atoms): 255 to 760 s each on 16 vCPUs (AMD EPYC, Intel Xeon)."]}